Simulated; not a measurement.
{"material": "perovskite SrSnO₃, as a (110) film at −2% biaxial strain", "wanted": "its permittivity, soft modes and gap, as a capacitor's dielectric", "series": ["perovskite SrMO₃, as a (110) film at −2% biaxial strain: M changes", "perovskite SrSnO₃, as a (hkl) film at −2% biaxial strain: the film's plane changes", "perovskite ASnO₃, as a (110) film at −2% biaxial strain: A changes", "perovskite SrSnO₃, as a (110) film under biaxial strain: the strain changes"], "method": "Plane-wave PAW DFT in VASP 6.6.1 (a patched build, r10), at 0 K and without spin, in a neutral periodic cell, Sr₄Sn₄O₁₂. It has a cutoff of 600 eV, mostly the GW potentials, a correction for Pulay stress, and 16 k-points, moved a quarter of a step off Γ. The learned potential PET-MAD searched for distortions from 34 shaken starts, in 2 orientations, and PBEsol relaxed its lowest 3 minima and went on from the lowest. Each functional relaxed the atoms and the lattice itself, and went on downhill wherever a vibration at Γ was unstable, alone or with a strain, whose stiffness was taken from the learned potential. So only distortions with this cell's period were tried. The film is a bulk cell with no surfaces, which can stretch and shear out of its plane. Its strain is counted from the stress-free cell's lattice in the same functional, made cubic at its own volume, and is positive in tension. Force constants are by central differences: along all 57 directions in PBEsol, and along the soft and polar ones (10 in r²SCAN+rVV10 and 9 in the LDA) in the others, with PBEsol's between the rest. Optical permittivities and Born charges are by perturbation theory, which VASP doesn't have for meta-GGAs. So each permittivity that is labelled r²SCAN+rVV10 has that functional's structure and forces, but PBEsol's optical part and Born charges on that structure. For fields of 1 MV/cm, the atoms are relaxed at fixed strain under the field's forces on their zero-field Born charges, with the symmetry that the field leaves. Gaps are on a finer mesh through Γ. A hybrid's is for the r²SCAN+rVV10 structure, as PBEsol's gap there plus the hybrid's change from it on a coarse mesh. The dielectric-dependent hybrid is PBE0 with its share of exact exchange set to 1 over PBEsol's mean optical permittivity there.", "definitions": "Permittivities are relative and at fixed strain, for one domain with classical ions at 0 K, and have no part from moving walls, hopping defects or carriers. a, b and c are the conventional axes of the ideal perovskite structure, as this cell deforms them. Where it shears them, values along a, b and c are along the three perpendicular directions that lie nearest to them. A mean is a third of the trace. A numerical range is for every force constant being 0.1 eV/Å² stiffer or softer, and a permittivity is given as over a value where a direction that carries a dipole is too flat to resolve. The permittivity between two fields is the change in electric displacement over the change in field, each applied to the relaxed cell. An axis's soft mode is the lowest transverse vibration that gives at least a tenth of the ions' permittivity along it, or else the one that gives most. Where several give about a tenth, a slight change in the forces can change which that is. Even with no strain, a film's plane can split equal vibrations, and so their share. A negative frequency is an imaginary one. A polar distortion is one that allows a polarisation which the ions on their ideal sites wouldn't, and may be only a dopant's off-centring. Shifts are from the nearest ideal sites, less the anions' mean shift. Their polarisation has no part from the electrons, and includes that of the atoms that move around a dopant or vacancy, which isn't ferroelectricity. Space groups hold within 0.012 Å, and coordinations are Hoppe's effective ones. A cell's framework is the bonds of the cations on Sn's sites, up to 1.3 times each one's mean length. The cell counts as its phase while it keeps most of the ideal framework's bonds, gains few others, and keeps roughly its shape, so it may be tilted, distorted, or rebuilt around a dopant.", "known_errors": ["Against measurements, where the first method is judged by marks that were set beforehand. In these checks alone, a cell with any polar distortion counts as having a 1/ε of 0, since none of the measured crystals is ferroelectric.", "1/ε of zirconates, hafnates, scandates and like perovskites at room temperature, in r²SCAN+rVV10, PBEsol and the LDA: 22 values are off by a mean 10%, 13% and 11%, or with signs −2.5%, −8% and −2.3% (mark 20%). That passes.", "1/ε between undoped oxides or their axes, in r²SCAN+rVV10, PBEsol and the LDA: 20 changes are off by 23%, 24% and 26% of their mean size (mark 50%); the sign is right in 20, 20 and 20 of 20 (mark 80%). That passes. Scored again afterwards, with each polar cell's own permittivity: 20 changes are off by 24%, 26% and 26% of their mean size; the sign is right in 20, 19 and 20 of 20.", "Anatase's soft mode under strain, with no measurement on strained rutile, in r²SCAN+rVV10, PBEsol and the LDA: 3 changes are off by 113%, 121% and 62% of their mean size (mark 50%); the sign is right in 3, 3 and 3 of 3 (mark 100%). That misses.", "The permittivity in a field has no check against measurements for such oxides.", "Undoped oxides' soft modes at room temperature, in r²SCAN+rVV10, PBEsol and the LDA: 11 values are off by a mean 17%, 27% and 15%, or with signs −14%, −27% and −9% (mark 15%). That misses.", "Lattice constants from rutile to RuO₂, IrO₂ and SnO₂, in r²SCAN+rVV10, PBEsol and the LDA: 6 changes are off by 10%, 17% and 16% of their mean size (mark 20%); the sign is right in 6, 6 and 6 of 6 (mark 100%). That passes.", "Undoped oxides' lattice constants at room temperature, in r²SCAN+rVV10, PBEsol and the LDA: 12 values are off by a mean 0.2%, 0.3% and 1.2%, or with signs −0.2%, −0.3% and −1.2% (mark 0.5%). That passes.", "Undoped oxides' optical permittivity, which for the first method is PBEsol's on its structure, in r²SCAN+rVV10, PBEsol and the LDA: 7 values are off by a mean 15%, 16% and 15%, or with signs 15%, 16% and 15% (mark 10%). That misses.", "Undoped oxides' gaps, mostly optical ones, in HSE06, the dielectric-dependent hybrid, r²SCAN+rVV10, PBEsol and the LDA: 18 values are off by a mean 8%, 6%, 29%, 42% and 40%, or with signs −2.6%, 3.0%, −29%, −42% and −40% (mark 10%); 11 changes are off by 38%, 20%, 38%, 48% and 43% of their mean size (mark 50%); the sign is right in 10, 11, 10, 9 and 10 of 11 (mark 80%). That passes.", "A ferroelectric cell's permittivity is that of one frozen domain. So a dopant or strain that makes it more polar can lower it here, and yet raise it at room temperature, by bringing the Curie point nearer. No such permittivity has a check against measurements.", "A finer k-mesh moved a soft mode's force constant by up to 0.1 eV/Å² in rutile, anatase and SrTiO₃, which is about 3% of a permittivity of 100, and 30% of one of 1,000. Equivalent axes can differ by as much. Four cases were repeated whole on finer meshes, which moved their gaps by under 1%.", "In the first 63 repeats in Quantum ESPRESSO, with other potentials, PBEsol's 1/ε differed by a median 3%. Soft crystals differed more: KTaO₃'s permittivity was about 330 here and 2,500 there, and BaO's 109 and 75.", "The learned potential slightly favours polar forms. Of the first 135 cells that were searched again from another seed, two ended lower, by 1 and 4 meV per formula unit. "], "static_permittivity_normal_to_the_film": {"r²SCAN+rVV10": 15.9, "PBEsol": 16.4, "LDA": 15.4}, "static_permittivity_along_a_b_c": {"r²SCAN+rVV10": [14.6, 14.6, 13.4], "PBEsol": [15.4, 15.4, 14.7], "LDA": [14.5, 14.5, 13.9]}, "mean_static_permittivity": {"r²SCAN+rVV10": 14.2, "PBEsol": 15.1, "LDA": 14.3}, "principal_static_permittivities": {"r²SCAN+rVV10": [13.4, 13.4, 15.9], "PBEsol": [14.4, 14.7, 16.4], "LDA": [13.6, 13.9, 15.4]}, "optical_permittivity_along_a_b_c": {"PBEsol on the r²SCAN+rVV10 structure": [4.38, 4.38, 4.32], "PBEsol": [4.43, 4.43, 4.38], "LDA": [4.33, 4.33, 4.27]}, "normal to the film": {"static_permittivity's_numerical_range": {"r²SCAN+rVV10": [15.7, 16.2], "PBEsol": [16.2, 16.6], "LDA": [15.2, 15.6]}, "permittivity_between_fields_of_±1_MV_per_cm": {"r²SCAN+rVV10": 16.0, "PBEsol": 16.3, "LDA": 15.4}, "polarisation_gained_in_each_field_uC_per_cm2": {"r²SCAN+rVV10": [1.33, 1.33], "PBEsol": [1.36, 1.36], "LDA": [1.27, 1.27]}, "energy_stored_in_each_field_J_per_cm3": {"r²SCAN+rVV10": [0.68, 0.68], "PBEsol": [0.68, 0.68], "LDA": [0.63, 0.63]}}, "soft_mode_along_a_b_c_per_cm": {"r²SCAN+rVV10": [158, 158, 162], "PBEsol": [213, 213, 153], "LDA": [219, 219, 161]}, "its_share_of_the_ions'_permittivity": {"r²SCAN+rVV10": [0.12, 0.12, 0.28], "PBEsol": [0.14, 0.14, 0.29], "LDA": [0.15, 0.15, 0.26]}, "the_cell's_lowest_and_highest_optical_vibration_per_cm": {"PBEsol": [98, 736]}, "gap_eV": {"r²SCAN+rVV10": 2.92, "PBEsol": 2.2, "LDA": 2.46, "HSE06": 3.9, "dielectric-dependent hybrid": 4.45}, "dielectric-dependent_hybrid's_share_of_exact_exchange": 0.229, "space_group": {"r²SCAN+rVV10": "Pnma", "PBEsol": "Pnma", "LDA": "Pnma"}, "a_b_c_A": {"r²SCAN+rVV10": [4.031, 4.031, 3.957], "PBEsol": [4.042, 4.042, 3.963], "LDA": [4.005, 4.005, 3.926]}, "angles_deg": {"r²SCAN+rVV10": [90.0, 90.0, 87.9], "PBEsol": [90.0, 90.0, 87.8], "LDA": [90.0, 90.0, 87.7]}, "volume_per_formula_unit_A3": {"r²SCAN+rVV10": 64.26, "PBEsol": 64.71, "LDA": 62.93}, "mean_polar_shift_of_Sn_along_a_b_c_A": {"r²SCAN+rVV10": [0.0, 0.0, 0.0], "PBEsol": [0.0, 0.0, 0.0], "LDA": [0.0, 0.0, 0.0]}, "mean_angle_at_the_anions_that_join_octahedra_deg": {"r²SCAN+rVV10": 157.1, "PBEsol": 155.0, "LDA": 154.8}, "as_a_film": {"normal_along_a_b_c": [0.71, 0.71, 0.0], "mean_stress_in_the_plane_GPa": {"r²SCAN+rVV10": -6.6, "PBEsol": -5.5, "LDA": -5.9}, "energy_over_the_stress-free_cell_meV_per_formula_unit": {"r²SCAN+rVV10": 51.9, "PBEsol": 41.2, "LDA": 42.4}}, "what_explains_them_in_r²SCAN+rVV10": {"by_element": {"Sr": {"mean_bond_A": 2.628, "shortest_bond_A": 2.465, "coordination": 8.1, "largest_shift_A": 0.21, "mean_PBEsol_born_charge_along_a_b_c_e": [2.54, 2.54, 2.49]}, "Sn": {"mean_bond_A": 2.043, "shortest_bond_A": 2.021, "coordination": 6.0, "largest_shift_A": 0.0, "mean_PBEsol_born_charge_along_a_b_c_e": [4.28, 4.28, 4.24]}, "O": {"largest_shift_A": 0.41, "mean_PBEsol_born_charge_along_a_b_c_e": [-2.27, -2.27, -2.24]}}, "framework's_bonds": {"ideal": 24, "lost": 0, "new": 0}, "valence_edge": {"over_the_mean_potential_at_the_oxygen_cores_eV": 121.77, "elements'_shares": {"O": 0.95}}, "conduction_edge": {"over_the_mean_potential_at_the_oxygen_cores_eV": 124.69, "elements'_shares": {"O": 0.49, "Sn": 0.47, "Sr": 0.05}}}, "changes": {"from": "perovskite SrSnO₃, as a (110) film at 0% biaxial strain", "1000 over the static permittivity normal to the film": {"r²SCAN+rVV10": 0.5, "PBEsol": 3.7, "LDA": 3.8, "methods_agree_on_the_sign": "too close to tell"}, "1000 over the mean static permittivity": {"r²SCAN+rVV10": 7.8, "PBEsol": 7.8, "LDA": 7.9, "methods_agree_on_the_sign": "yes"}, "the permittivity between fields of ±1 MV/cm normal to the film": {"r²SCAN+rVV10": -0.2, "PBEsol": -1.1, "LDA": -0.9, "methods_agree_on_the_sign": "too close to tell"}, "the gap, in eV": {"r²SCAN+rVV10": 0.25, "PBEsol": 0.19, "LDA": 0.19, "HSE06": 0.27, "dielectric-dependent hybrid": 0.31, "methods_agree_on_the_sign": "yes"}}, "r²SCAN+rVV10_structure": {"cell_A": [[4.105, 4.105, 0.0], [3.957, -3.957, 0.0], [0.0, 0.0, -7.913]], "fractional_positions": {"Sr": "0.9655 0.9914 0.5000; 0.0345 0.0086 0.0000; 0.4655 0.5086 0.5000; 0.5345 0.4914 0.0000", "Sn": "0.0000 0.5000 0.7500; 0.0000 0.5000 0.2500; 0.5000 0.0000 0.7500; 0.5000 0.0000 0.2500", "O": "0.0173 0.4286 0.5000; 0.9827 0.5714 0.0000; 0.2834 0.2853 0.7872; 0.5173 0.0714 0.5000; 0.2834 0.2853 0.2128; 0.4827 0.9286 0.0000; 0.2166 0.7853 0.7128; 0.2166 0.7853 0.2872; 0.7834 0.2147 0.7872; 0.7166 0.7147 0.7128; 0.7834 0.2147 0.2128; 0.7166 0.7147 0.2872"}}, "run_times": ["a search with the learned potential PET-MAD, 2 runs (20 atoms): 63 to 87 s each on 16 vCPUs (AMD EPYC, Intel Xeon).", "PBEsol relaxation in VASP, 6 runs (20 atoms): 122 to 254 s each on 16 vCPUs (AMD EPYC, Intel Xeon).", "PBEsol forces on displaced atoms in VASP, 4 runs (20 atoms): 542 to 1,072 s each on 16 vCPUs (AMD EPYC).", "r²SCAN+rVV10 relaxation in VASP, 2 runs (20 atoms): 648 to 749 s each on 16 vCPUs (AMD EPYC).", "PBEsol permittivity and Born charges by perturbation theory in VASP, 3 runs (20 atoms): 1,695 to 2,349 s each on 16 vCPUs (AMD EPYC).", "r²SCAN+rVV10 forces on displaced atoms in VASP, 6 runs (20 atoms): 553 to 982 s each on 16 vCPUs (AMD EPYC, Intel Xeon).", "r²SCAN+rVV10 relaxation under constant forces in VASP (20 atoms): 725 s on 16 vCPUs (AMD EPYC).", "r²SCAN+rVV10 levels on a fine mesh in VASP (20 atoms): 203 s on 16 vCPUs (Intel Xeon).", "PBEsol relaxation under constant forces in VASP (20 atoms): 139 s on 16 vCPUs (Intel Xeon).", "PBEsol levels on a fine mesh in VASP, 3 runs (20 atoms): 106 to 277 s each on 16 vCPUs (AMD EPYC, Intel Xeon).", "LDA relaxation in VASP, 2 runs (20 atoms): 148 to 261 s each on 16 vCPUs (AMD EPYC).", "LDA forces on displaced atoms in VASP, 3 runs (20 atoms): 197 to 669 s each on 16 vCPUs (AMD EPYC).", "LDA permittivity and Born charges by perturbation theory in VASP (20 atoms): 649 s on 16 vCPUs (AMD EPYC).", "LDA relaxation under constant forces in VASP (20 atoms): 197 s on 16 vCPUs (AMD EPYC).", "LDA levels on a fine mesh in VASP (20 atoms): 150 s on 16 vCPUs (AMD EPYC).", "HSE06 single point in VASP, 2 runs (20 atoms): 656 to 765 s each on 32 vCPUs (Intel Xeon).", "dielectric-dependent hybrid single point in VASP (20 atoms): 684 s on 32 vCPUs (AMD EPYC)."]}